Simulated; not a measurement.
{"step": "Si• + H₂ → Si–H + H", "site": "a dangling bond on Si, backed by three Si (a model of the Pb1 centre)", "place": "1.1 Å into the Si from interface 2, Si(001) under SiO₂", "stack": "SiO₂ on Si(001) (model 2)", "series": ["a molecule that passivates one dangling bond and frees an H atom (at H139, a dangling bond on Si, backed by three Si (a model of the Pb1 centre)) in a stack of SiO₂ on Si(001) (model 2), by the molecule", "the step X• + H₂ → X–H + H (X is the site's own atom), at the dangling bonds in a stack of SiO₂ on Si(001) (model 2)"], "model": "The clean cell has 257 atoms and is 12.2 × 12.2 Å in the plane. It repeats 18 Å of Si and 12 Å of amorphous SiO₂, with no vacuum. In the plane the Si has r²SCAN's lattice constant (a = 5.444 Å). The film is one small, fully bonded network of about 2.2 g/cm³, which stands in for the glass. The channel's atoms with one, two and three bonds to O number 5, 4 and 3 at interface 1, and 3, 4 and 5 at interface 2. The cell is one of 48 networks that were annealed by switching bonds under a model of springs, with six H atoms on chosen sorts of site. The learned potential PET-MAD relaxed the lowest, and r²SCAN chose among eight for a low energy, a clean gap, a small field in the channel and a usual density. The cell was aged until 47 anneals and pushes with PET-MAD proposed nothing that r²SCAN put 0.01 eV lower. r²SCAN then relaxed its atoms and its period. A real interface has many local structures, and this is only one.", "method": "Plane-wave PAW DFT in our DFT code, with waves that fade out about a cutoff of 510 eV and end at 561, the one k-point (¼, ¼, ¼) and 0.01 eV of Gaussian smearing. A model of springs sketched routes for this step, with its possible partners and the sides from which they meet. A learned potential followed those, and proposed 2 routes. The meta-GGA r²SCAN took a single point at each one's top, and relaxed the ends of each, with all atoms free in a fixed lattice. It ran a climbing-image nudged elastic band of five inner images on 2 of them, and the one with about the lowest top is given, with a preference for the named bonds and for low ends. The screened hybrid HSE06 then relaxed that route's ends and band again. The values in the double range-separated hybrid HISS and the long-range corrected hybrid LC-ωPBE are single points on HSE06's structures. The values in r²SCAN+rVV10 and the GGA RPBE are single points on r²SCAN's structures. The periodic images of each stage's fitted dipole are removed by this study's own model of layered dielectrics. Every functional's start, top and end were solved with a search for lower electronic states. This is one step at one site of one model, and another mechanism can be lower. The energies have no vibrations, tunnelling or temperature.", "known_errors": "Against 10 measured activation energies of H₂'s reaction with dangling bonds and of the H's loss, with zero-point terms, HSE06 was 0.35 eV off on average (16% of their size). That missed our marks, but beat predicting no change between like cases. The others' mean misses were: HISS 0.36 eV (17%), r²SCAN 0.39 eV (18%). At the Si and Ge of a channel, its barriers counted from H₂ in the gas were on average 0.33 eV too low (21%), and its energies to free an H atom 0.48 eV too high (18%). Some of the measured barriers count from H₂ dissolved in the oxide, which could move that first error by 0.1 eV (6%) either way. Those are all in Si, SiGe, SiC or SiO₂, and no other material's, passivant's or step's energy was checked. In 162 cases drawn at random, a wider search from another seed found a top over 0.1 eV lower in r²SCAN for 11, by up to 1.05 eV (65% of its barrier). In 124 cases, VASP's r²SCAN barrier on the same structures differed by 0.01 eV on average (0.9%). A site alone was relaxed once from the clean stack's structure, with no search for lower forms. ", "notes": ["In HSE06 and r²SCAN the H that is given off ends bonded to Si169, and not as a free atom."], "conventions": "The reaction energy is the end's less the start's. Each is this route's own local minimum, with the reactants or the products side by side, and their lowest form can lie well under it. Atoms keep their numbers in the clean stack, but for added ones and the site's own H, which follow those, and z runs across the layers. Each near atom is given in one periodic image, so a bond may cross the cell's edge. An IAO charge is an atom's charge in our DFT code's intrinsic atomic orbitals.", "bonds_in_HSE06": {"broken": ["H258–H259"], "formed": ["Si10–H258", "Si169–H259"]}, "barrier_eV": {"HSE06": 1.02, "HISS": 1.21, "LC-ωPBE": 1.31, "r²SCAN": 0.98, "r²SCAN+rVV10": 0.98, "RPBE": 0.89}, "reverse_barrier_eV": {"HSE06": 0.65, "HISS": 0.8, "LC-ωPBE": 0.89, "r²SCAN": 0.61, "r²SCAN+rVV10": 0.59, "RPBE": 0.52}, "reaction_energy_eV": {"HSE06": 0.37, "HISS": 0.41, "LC-ωPBE": 0.42, "r²SCAN": 0.37, "r²SCAN+rVV10": 0.39, "RPBE": 0.37}, "eV over the neutral dangling bond alone and H₂ in the gas": {"start": {"HSE06": 0.23, "HISS": 0.2, "LC-ωPBE": 0.22, "r²SCAN": 0.16, "r²SCAN+rVV10": 0.06, "RPBE": 0.45}, "top": {"HSE06": 1.25, "HISS": 1.4, "LC-ωPBE": 1.53, "r²SCAN": 1.14, "r²SCAN+rVV10": 1.04, "RPBE": 1.34}, "end": {"HSE06": 0.6, "HISS": 0.61, "LC-ωPBE": 0.65, "r²SCAN": 0.53, "r²SCAN+rVV10": 0.45, "RPBE": 0.82}}, "eV over the neutral passivated site alone and a free H atom": {"start": {"HSE06": -1.0, "HISS": -0.96, "LC-ωPBE": -0.88, "r²SCAN": -1.19, "r²SCAN+rVV10": -1.26, "RPBE": -1.01}, "top": {"HSE06": 0.02, "HISS": 0.25, "LC-ωPBE": 0.43, "r²SCAN": -0.21, "r²SCAN+rVV10": -0.28, "RPBE": -0.12}, "end": {"HSE06": -0.63, "HISS": -0.55, "LC-ωPBE": -0.46, "r²SCAN": -0.82, "r²SCAN+rVV10": -0.87, "RPBE": -0.64}}, "reaction_energy_between_the_separated_parts_eV": {"HSE06": 1.23, "HISS": 1.15, "LC-ωPBE": 1.11, "r²SCAN": 1.35, "r²SCAN+rVV10": 1.32, "RPBE": 1.46}, "agreement_of_the_functionals": {"spread_of_the_barrier": "0.42 eV, or 41% of HSE06's barrier", "all_give_the_reaction_energy_one_sign": true}, "paths": {"HSE06": {"distance_along_it_angstrom": [0.0, 0.68, 1.15, 1.81, 2.34, 2.91, 3.55], "uncorrected_energy_eV": [0.0, 0.05, 0.12, 0.41, 1.02, 0.5, 0.37], "lengths_angstrom": {"Si10–H258": [2.62, 2.6, 2.43, 2.13, 1.66, 1.49, 1.47], "Si169–H259": [3.56, 3.01, 2.74, 2.34, 1.89, 1.57, 1.55], "H258–H259": [0.75, 0.75, 0.75, 0.77, 1.15, 1.94, 2.65]}}, "r²SCAN": {"distance_along_it_angstrom": [0.0, 0.56, 1.1, 1.73, 2.21, 2.8, 3.38], "uncorrected_energy_eV": [0.0, 0.04, 0.15, 0.47, 0.98, 0.49, 0.37], "lengths_angstrom": {"Si10–H258": [2.64, 2.53, 2.39, 2.09, 1.67, 1.49, 1.47], "Si169–H259": [3.54, 3.11, 2.71, 2.3, 1.86, 1.56, 1.56], "H258–H259": [0.74, 0.75, 0.75, 0.77, 1.14, 1.96, 2.57]}}}, "hydrogen's_vibrations_in_r²SCAN": {"moving_atoms_with_all_others_held": ["H258", "H259"], "harmonic_modes_per_cm": {"start": [245, 275, 365, 402, 486, 4329], "top": ["1442i", 573, 689, 874, 980, 1373], "end": [505, 600, 639, 680, 1718, 2242], "H₂ in the gas": [4437]}, "zero_point_energy_to_add_eV": {"barrier": {"H": -0.1, "D": -0.071}, "top_over_H₂_in_the_gas": {"H": 0.0, "D": 0.0}, "reverse_barrier": {"H": -0.118, "D": -0.083}, "reaction_energy": {"H": 0.017, "D": 0.012}}}, "rates": {"about": "Estimates as (kT/h) exp(−barrier/kT), with any zero-point term above, and with no entropy or tunnelling. They are for atoms that already lie as at that end, so the supply of a reactant isn't in them. A barrier under 0.15 eV has none, nor has a path with no top between its ends, or an end that is held or that lies over a dip. The isotope ratio is from the harmonic partition functions of the modes above. An error of 0.1 eV is a factor of 18 at 125 °C, and of 6 at 400 °C.", "forward at 125 °C": {"log10_per_second": {"HSE06": 1.3, "HISS": -1.1, "LC-ωPBE": -2.4, "r²SCAN": 1.8, "r²SCAN+rVV10": 1.8, "RPBE": 2.9}, "spread_in_decades": 5.3, "rate_over_that_with_D_for_every_moving_H": 4.2}, "forward at 400 °C": {"log10_per_second": {"HSE06": 6.3, "HISS": 4.8, "LC-ωPBE": 4.1, "r²SCAN": 6.6, "r²SCAN+rVV10": 6.6, "RPBE": 7.2}, "spread_in_decades": 3.1, "rate_over_that_with_D_for_every_moving_H": 2.8}, "reverse at 125 °C": {"log10_per_second": {"HSE06": 6.2, "HISS": 4.3, "LC-ωPBE": 3.1, "r²SCAN": 6.7, "r²SCAN+rVV10": 6.9, "RPBE": 7.8}, "spread_in_decades": 4.7, "rate_over_that_with_D_for_every_moving_H": 3.1}, "reverse at 400 °C": {"log10_per_second": {"HSE06": 9.2, "HISS": 8.0, "LC-ωPBE": 7.4, "r²SCAN": 9.5, "r²SCAN+rVV10": 9.6, "RPBE": 10.1}, "spread_in_decades": 2.7, "rate_over_that_with_D_for_every_moving_H": 2.0}}, "electrons_in_HSE06": {"gap of Si, eV": 1.13, "start": {"iao_charges": {"H258": -0.04, "H259": 0.03, "Si10": -0.1}, "hirshfeld_spins": {"Si10": 0.55}, "localised orbitals over the valence edge of Si": [{"eV": -0.09, "spin": "up", "filling": 1.0, "largest_shares": {"Si10": 0.31, "Si29": 0.06, "Si27": 0.05, "Si11": 0.05}}, {"eV": 1.42, "spin": "down", "filling": 0.0, "largest_shares": {"Si10": 0.24, "Si27": 0.04}}]}, "top": {"iao_charges": {"H258": -0.04, "H259": -0.04, "Si10": -0.01}, "hirshfeld_spins": {"Si10": 0.2, "H259": 0.17, "Si19": 0.1, "Si169": 0.06}, "localised orbitals over the valence edge of Si": [{"eV": -0.04, "spin": "up", "filling": 1.0, "largest_shares": {"H259": 0.12, "Si10": 0.11, "Si19": 0.11, "Si169": 0.06}}, {"eV": 0.93, "spin": "down", "filling": 0.0, "largest_shares": {"H259": 0.16, "Si10": 0.12, "Si19": 0.09, "H258": 0.06}}]}, "end": {"iao_charges": {"H258": -0.08, "H259": -0.07, "Si10": 0.03}, "hirshfeld_spins": {"Si8": 0.17, "Si19": 0.15, "H259": 0.14, "Si169": 0.12}, "localised orbitals over the valence edge of Si": [{"eV": 0.11, "spin": "up", "filling": 1.0, "largest_shares": {"Si19": 0.15, "H259": 0.13, "Si8": 0.12, "Si169": 0.09}}, {"eV": 1.09, "spin": "down", "filling": 0.0, "largest_shares": {"Si19": 0.13, "Si8": 0.12, "H259": 0.12, "Si169": 0.08}}]}}, "ends_in_HSE06": {"start": [{"atom": "H258", "bonds_angstrom": {"H259": 0.746}}, {"atom": "H259", "bonds_angstrom": {"H258": 0.746}}, {"atom": "Si10", "bonds_angstrom": {"Si11": 2.322, "Si20": 2.348, "Si6": 2.388}, "bond_angles_degrees": [105.7, 111.4, 117.6]}], "end": [{"atom": "H258", "bonds_angstrom": {"Si10": 1.472}}, {"atom": "H259", "bonds_angstrom": {"Si169": 1.555}}, {"atom": "Si10", "bonds_angstrom": {"H258": 1.472, "Si11": 2.341, "Si20": 2.344, "Si6": 2.411}, "bond_angles_degrees": [103.0, 104.2, 108.4, 112.0, 113.5, 115.4]}]}, "near_atoms_in_HSE06_angstrom": {"start": {"H259": [1.5, -0.49, -0.45], "H258": [0.85, -0.77, -0.22], "Si169": [-1.04, 1.58, 0.94], "Si20": [-0.95, -0.43, 2.1], "Si10": [-0.91, -2.4, 0.82], "O178": [-2.05, -0.2, -1.48], "O232": [-0.06, 1.23, -2.39], "Si8": [1.16, 2.53, 0.52], "O181": [2.3, 1.42, 0.88], "Si125": [-0.93, -0.11, -2.66], "Si159": [-2.66, 1.1, -0.64], "O217": [-0.04, -1.48, -2.72], "O199": [1.42, 2.89, -1.06], "Si12": [2.75, 0.52, 2.17], "Si124": [1.02, 2.42, -2.55], "O212": [3.23, -0.94, 1.59], "O193": [2.55, -1.71, -2.35], "Si174": [1.19, -2.56, -2.63], "O185": [1.02, -3.65, -1.43], "Si6": [-2.98, -3.17, -0.08], "Si11": [0.08, -4.01, 2.17], "O137": [-4.19, -2.16, 0.35], "O227": [-2.95, -3.45, -1.69], "O138": [-3.46, -4.55, 0.61]}, "top, those over 0.1 Å from the start": {"H259": [0.0, 0.0, 0.0], "H258": [0.01, -1.14, -0.07], "Si169": [-0.94, 1.39, 0.86], "Si20": [-1.03, -0.46, 2.27], "Si10": [-0.82, -2.28, 0.8], "O178": [-2.12, -0.22, -1.56], "O138": [-3.29, -4.55, 0.58]}, "end, those over 0.1 Å from the start": {"H259": [0.02, 0.75, -0.06], "H258": [0.11, -1.88, -0.24], "Si169": [-1.01, 1.43, 0.88], "Si20": [-1.0, -0.46, 2.2], "Si10": [-0.84, -2.33, 0.79], "O185": [1.03, -3.71, -1.51], "O138": [-3.36, -4.54, 0.61]}}, "other_routes_in_r²SCAN": ["Its top lies 0.00 eV over the given one's."], "run_times": ["r²SCAN relaxation in our DFT code (257 atoms): 65 s on 16 vCPUs (AMD EPYC).", "r²SCAN single point with a search for lower states in our DFT code, 5 runs (256 to 258 atoms): 113 to 154 s each on 16 vCPUs (AMD EPYC).", "sketches of the reaction's routes from a model of springs: 3 s on 2 vCPUs (Intel Xeon).", "searches for saddles and their ends with a learned potential, and not DFT (258 atoms): 37 s on one shared H100.", "r²SCAN single point in our DFT code, 2 runs (258 atoms): 58 to 66 s each on 16 vCPUs (AMD EPYC).", "r²SCAN relaxation of a reaction's end in our DFT code, 5 runs (256 to 258 atoms): 115 to 129 s each on 16 vCPUs (AMD EPYC).", "r²SCAN elastic band in our DFT code, 2 runs (258 atoms): 913 to 1,987 s each on 32 vCPUs (AMD EPYC).", "HSE06 relaxation in our DFT code (257 atoms): 22 s on one H200.", "HSE06 single point with a search for lower states in our DFT code, 4 runs (256 to 258 atoms): 32 to 43 s each on one H200.", "HSE06 relaxation of a reaction's end in our DFT code, 3 runs (256 to 258 atoms): 21 to 26 s each on one H200.", "HSE06 elastic band in our DFT code (258 atoms): 158 s on one H200.", "HSE06 single point with a search for lower states in our DFT code (258 atoms): 38 s on one H100.", "HISS single point with a search for lower states in our DFT code, 5 runs (256 to 258 atoms): 46 to 53 s each on one H200.", "RPBE single point with a search for lower states in our DFT code, 5 runs (256 to 258 atoms): 91 to 110 s each on 16 vCPUs (AMD EPYC).", "r²SCAN+rVV10 single point with a search for lower states in our DFT code, 5 runs (256 to 258 atoms): 145 to 202 s each on 16 vCPUs (AMD EPYC).", "LC-ωPBE single point with a search for lower states in our DFT code, 5 runs (256 to 258 atoms): 88 to 105 s each on one H200.", "r²SCAN displacements of hydrogen in our DFT code, 3 runs (258 atoms): 425 to 560 s each on 16 vCPUs (AMD EPYC)."]}